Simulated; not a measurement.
{"formula": "Mn2InC", "space_group": "P6_3/mmc", "property": "magnetocrystalline anisotropy and orbital moments", "method": {"name": "r²SCAN with spin–orbit coupling, in the projected form, by second variation, summed by tetrahedra", "program": "dft", "known_error": "On 20 ferromagnetic metals in our tests, given their measured structures and orders, it had the measured easy direction for 16 and the anisotropy constant within a factor of two for 10, but another order can reverse its sign. r²SCAN has no unique form for spins that can tilt. On 60 random magnets with small cells, in the DFT code but with smearing, older PAW data and coarser k-meshes, the spin–orbit part in its multicollinear form, which we trust less, differed from the projected form's by a median of 21%, and had the other sign for 6. In the projected form, second variation came within 10% of self-consistent runs for 56 of the 58 of those that had both."}, "notes": ["The anisotropy is for 0 K, and includes the dipolar energy. We haven't tested the orbital moments against measurements.", "The remaining notes are on the crystal's structure and ground state.", "r²SCAN can give a metal moments that are too large, or that the real one lacks, and can choose the wrong order."], "structure": {"cell": {"a": 3.017, "c": 13.061}, "sites": [["Mn", "4f", "1/3", "2/3", 0.5756], ["In", "2c", "1/3", "2/3", 0.25], ["C", "2a", 0, 0, 0]], "relaxed_in": "r²SCAN", "starting_structure": "a calculated one from the Open Quantum Materials Database"}, "values": {"anisotropy_constant_MJ_per_m3": 1.16, "anisotropy_energy_meV_per_magnetic_atom": 0.19, "easy_axis": "c", "direction_is_clear_of_the_k_point_error": true, "orbital_moments_μB": {"spins along c": {"Mn": 0.026}, "spins along a": {"Mn": 0.025}}}, "ground_state": {"method": "r²SCAN", "program": "dft", "energy_above_hull_meV_per_atom": null, "magnetic_order": "antiferromagnetic"}, "notes_on_the_results": {"notes": ["In the calculated order, spins are parallel out to 4.00 Å, and opposed in all of the Mn–Mn pairs at 4.56 Å and in none at 5.01 Å. The real crystal's pattern can be another.", "Spin–orbit coupling is added to the collinear state by second variation. In r²SCAN the spin moments within atomic spheres are Mn ±2.46, C ±0.30 μB.", "The easy axis is c. Spins at right angles to it, along a, cost 0.186 meV per magnetic atom more, so K = 1.16 MJ/m³, to within about 0.02 from the k-points and how they are summed.", "In meV per magnetic atom, the energy along a less that along c is made of +0.293 from spin–orbit coupling in second variation with smearing, +0.000 from removing the smearing and −0.107 from the dipolar fields between the atoms (without a sample's shape). Half the change in each element's spin–orbit energy is Mn +0.236, In +0.054, C +0.000. That splits what two elements cause together equally between them, and would add up to the first part if second order were exact.", "Orbital moments are means over a site's atoms, projected on orthogonalised (Löwdin) atomic orbitals, in second variation, and positive where parallel to the atom's spin.", "The dipolar part is summed over the spin density of the run without spin–orbit coupling. It leaves out each atom's field on itself, taking an atom to be all the points that lie nearest to it. With touching spheres as the atoms, it would be −0.103 meV per magnetic atom, in place of −0.107.", "In its projected form, r²SCAN sees the spin density only along the direction that is being tested, so a tilt of the spins away from that direction has no exchange field.", "The finest k-mesh has 3,456 points. The directions' energies are summed on it by tetrahedra, which have no smearing but converge more slowly with the k-mesh. The density, the spin and orbital moments and the elements' shares have a Gaussian smearing of 0.1 eV. The PAW data and the cutoff, of 528 eV, are the defaults of the DFT code.", "The remaining notes are on the crystal's structure and ground state.", "The energy above the hull isn't given."]}, "run_times": {"this_property": ["r²SCAN single point (8 atoms, 432 k-points, spin-polarised): 20 s on 4 vCPUs (Intel Xeon).", "NumPy and SciPy, dipolar sum over the spin density: 4 s on 4 vCPUs (Intel Xeon).", "r²SCAN single point with force-theorem magnetic anisotropy, continued from the converged state (8 atoms, 432 k-points, 3,456-point k-mesh for the non-self-consistent bands, spin-polarised): 2.1 min on 4 vCPUs (Intel Xeon).", "Together these used 10 vCPU-minutes."]}}